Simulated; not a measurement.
{"formula": "Zr", "space_group": "P6_3/mmc", "property": "electron–phonon coupling and superconductivity", "method": {"name": "Harmonic phonons and their coupling to the electrons by linear response in r²SCAN, without spin–orbit coupling, and then the isotropic Eliashberg equations, with an assumed μ* of 0.13, the conventional value (arXiv:cond-mat/9604124), which we take at the phonons' root mean square energy", "program": "dft", "known_error": "In our tests on 39 superconductors it gave 0.3 to 5.5 times the measured transition temperature, and typically 1.3 times, on 20 its λ was typically 1.5 times the value inferred from experiment, and a few metals that hardly superconduct, or don't, got transitions of up to 12 K."}, "notes": ["The mesh of phonons stands for a supercell 13 Å wide. The electrons' smearing of 0.4 eV, with which the phonons were calculated, can hide a weak charge-density wave.", "Our own script gets the gap at 0 K, which is Δ and not 2Δ, from the isotropic transition by Mitrović's fit, the coherence length from that gap, and the penetration depth from λ and the plasma energy, as means over directions for a crystal without defects."], "values": {"electron_phonon_coupling_lambda": 0.54, "three_lowest_branches_share_of_lambda_percent": 64, "most_strongly_coupled_share_of_the_zone_that_gives_half_of_lambda_percent": 27, "superconducting_temperature_K": 1.4, "superconducting_temperature_at_other_mu_star_K": {"0.10": 2.2, "0.16": 0.8}, "superconducting_temperature_anisotropic_K": 1.5, "superconducting_temperature_by_mcmillans_formula_K": 1.6, "superconducting_temperature_by_allen_and_dynes_formula_K": 1.6, "superconducting_gap_meV": 0.21, "gap_spread_percent": 36, "london_penetration_depth_nm": 60, "coherence_length_nm": 290, "sommerfeld_coefficient_with_phonon_enhancement_mJ_per_K2_per_mol_of_formula_units": 2.6, "states_of_both_spins_at_fermi_level_per_eV_per_atom": 0.72, "plasma_energy_eV": 4.1, "root_mean_square_fermi_speed_1e6_m_per_s": 0.45, "coupling_weighted_logarithmic_mean_phonon_energy_meV": 13, "coupling_weighted_root_mean_square_phonon_energy_meV": 14, "lambda_times_mean_square_phonon_energy_meV2": 110, "phonon_energy_below_which_half_of_lambda_lies_meV": 12, "highest_phonon_energy_meV": 26}, "measured": ["The measured resistivity is 42.1 μΩ cm, at 293 K (quoted by Wikipedia).", "The measured superconducting critical temperature is 0.6 K (quoted by Yuchi et al., arXiv:2507.02228, 2025).", "The measured Sommerfeld coefficient is 2.77 mJ/K² per mole of formula units (quoted by Krnel et al., Materials, 2022).", "A measured resistivity includes scattering by defects, and in a magnet by spins.", "A measured coefficient includes the enhancement of the electrons' mass by phonons and by spin fluctuations.", "Measured: Sommerfeld coefficient 2.8 mJ/(K²·mol of atoms) (normal state, high-purity sample, low-temperature calorimetry).", "Measured: Sommerfeld coefficient 2.91 mJ/(K²·mol of atoms).", "Measured: Sommerfeld coefficient 2.9 mJ/(K²·mol of atoms) (hcp).", "Measured: electron–phonon coupling constant 0.41 (hcp).", "Measured: electron–phonon coupling constant 0.41 (hcp, by McMillan's formula, Coulomb pseudopotential taken as 0.13).", "Measured: superconducting temperature 0.55 K (hexagonal, zero magnetic field).", "Measured: superconducting temperature 0.546 K (natural isotopic composition)."], "structure": {"cell": {"a": 3.246, "c": 5.153}, "sites": [["Zr", "2c", "1/3", "2/3", 0.25]], "relaxed_in": "r²SCAN", "starting_structure": "a measured one from the Crystallography Open Database"}, "ground_state": {"method": "r²SCAN", "program": "dft", "energy_above_hull_meV_per_atom": 12, "magnetic_order": "none"}, "notes_on_the_results": {"notes": ["The anisotropic transition temperature is from equations that let the gap vary over the Fermi surface, and follow the density of states away from the Fermi level. At a quarter of that temperature, the middle 90% of the states at the Fermi level have gaps of 0.18 to 0.26 meV, a spread of 36% of their mean.", "With an eighth of the points on the mesh for the Fermi surface, λ comes out 4% higher, and the transition 0.3 K higher. The full mesh's density of states is within 3% of the converged one. The phonons' own mesh wasn't refined. The phonons were calculated directly at only some of the wavevectors that would double the primitive cell, so an instability there could be missed. They are only interpolated at q = (0, 0, 0.5) and q = (0.5, 0, 0.5) in the reciprocal axes of the cell that is given.", "The remaining notes are on the crystal's structure and ground state.", "r²SCAN puts another form of this element lower, and its energy above the hull is measured from that."]}, "run_times": {"this_property": ["r²SCAN single point (2 atoms, 245 k-points): 2 s on 4 vCPUs (Intel Xeon).", "r²SCAN relaxation, 2 runs (2 atoms, 4 steps): 10 s (2,250 k-points) and 13 s (5,200 k-points) on 4 vCPUs (AMD EPYC).", "r²SCAN DFPT electron–phonon coupling with its ground state, Boltzmann resistivity and Eliashberg equations (2 atoms, 1,296 k-points, 48-point q-mesh, 24,576-point fine k- and q-mesh): 6.3 min on 16 vCPUs (AMD EPYC).", "Together these used 1.7 vCPU-hours."]}}